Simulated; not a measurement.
{"formula": "Li4Pt3Si", "space_group": "R32", "property": "electric field gradients and quadrupole couplings", "method": {"name": "r²SCAN", "program": "dft", "known_error": "These runs use's own PAW data, which differ from the ground state's."}, "notes": ["The gradients are for atoms at rest. Vzz is the tensor's principal value of largest size. A coupling is the size of eQVzz/h, for the isotope's tabulated quadrupole moment Q (Stone, IAEA, INDC(NDS)-0833, 2021). A site's number counts its element's sites in the structure's order.", "Spin–orbit coupling is left out, which can move the gradients at and beside Pt. In our tests it moved some heavy elements' by next to nothing, and Bi's in Bi₂Se₃ by over half."], "caution": "Some of these results are doubtful; see the notes after them.", "values": {"sites": {"Li1": {"Vzz_1e21_V_per_m2": 0.05, "asymmetry": 0.0, "isotope": "7Li", "quadrupole_coupling_size_MHz": 0.046, "highest_NQR_line_MHz": 0.023}, "Li2": {"Vzz_1e21_V_per_m2": -0.16, "asymmetry": 0.37, "isotope": "7Li", "quadrupole_coupling_size_MHz": 0.153, "highest_NQR_line_MHz": 0.078}, "Pt1": {"Vzz_1e21_V_per_m2": -38.8, "asymmetry": 0.29, "Vzz_axis": "at 49° to its shortest bond (to Si)"}, "Pt2": {"Vzz_1e21_V_per_m2": -40.1, "asymmetry": 0.34, "Vzz_axis": "at 48° to its shortest bond (to Si)"}, "Si": {"Vzz_1e21_V_per_m2": 1.8, "asymmetry": 0.0}}}, "structure": {"cell": {"a": 6.939, "c": 16.32}, "sites": [["Li", "6c", 0, 0, 0.2257], ["Li", "18f", 0.022, 0.2613, 0.9186], ["Pt", "9d", 0.6081, 0, 0], ["Pt", "9e", 0.7387, 0, 0.5], ["Si", "6c", 0, 0, 0.3979]], "relaxed_in": "r²SCAN", "starting_structure": "a calculated one from the Materials Project"}, "ground_state": {"method": "r²SCAN", "program": "dft", "energy_above_hull_meV_per_atom": 0, "magnetic_order": "none"}, "notes_on_the_results": {"notes": ["By Löwdin's projections in the DFT code, Pt1's d orbitals hold 9.21 electrons, and dxy + dx²−y² − (dxz + dyz)/2 − dz² is +0.18, with z along the axis of Vzz; Pt2's d orbitals hold 9.24 electrons, and dxy + dx²−y² − (dxz + dyz)/2 − dz² is +0.19, with z along the axis of Vzz. These counts move charge from anions to cations, so they compare only between sites with like neighbours, and to about 0.03 electron. A positive imbalance makes Vzz more positive, but uneven p orbitals, which aren't counted, often outweigh it.", "The gradient at Pt1 and Pt2 is what is left of large parts that cancel.", "At Li1, Li2 and Si, a coarser mesh of k-points may change the gradient by up to a quarter, or by 0.04 × 10²¹ V/m² where it is small.", "We haven't compared a gradient at Pt1 and Pt2 with measurement, so the known error doesn't cover it."]}, "run_times": {"this_property": ["r²SCAN single point with electric field gradients (16 atoms, 1,024 k-points): 2.2 min on 4 vCPUs (Intel Xeon).", "r²SCAN single point with electric field gradients on a coarser k-mesh as a check (16 atoms, 432 k-points): 59 s on 4 vCPUs (Intel Xeon).", "r²SCAN single point (16 atoms, 432 k-points): 20 s on 16 vCPUs (AMD EPYC).", "Together these used 18 vCPU-minutes."]}}